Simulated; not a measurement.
{"formula": "SrMg2", "space_group": "Fd-3m", "property": "optical response and colour of a metal", "method": {"name": "r²SCAN", "program": "dft", "known_error": "In our tests on 21 metals, its reflectance near 633 nm missed the measured one by 4 percentage points in the median, but by 19 to 28 in copper, TiN and AuAl₂, and in an earlier test by 38 in VN."}, "notes": ["The spectrum is that of independent particles, without local fields or spin–orbit coupling. The free electrons' damping isn't calculated, but taken as 0.1 eV. The transitions between bands are smeared by 0.1 eV, and their lifetimes, which would smooth peaks and dips, are left out.", "A reflectance is a flat surface's at normal incidence, and the colour is that of its mirror reflection in daylight. They and ε are means over polarisations. The film is free-standing and has that mean ε, and the sunlight is AM1.5G. The sphere is far smaller than the wavelength, and a value for a range is a mean over photon energy. The dip is the lowest clear local minimum from 390 to 750 nm, and its place is only rough.", "The lowest plasmon is taken as the first energy at which ε₁ rises through zero with an ε₂ under 2, or under 5 if that zero is sharp. The strongest peak of energy loss can lie far higher. Over 8 eV ε₁ often grazes zero, so the plasmon can be many eV wide, and another zero could have counted. Its energy hasn't been tested against measurement."], "values": {"unscreened_plasma_energy_of_free_electrons_eV": 4.45, "lowest_plasmon_eV": 9.56, "interband_onset_eV": null, "reflectance_percent": {"450 nm": 48, "550 nm": 77, "633 nm": 81, "650 nm": 81}, "permittivity_at_633_nm": {"ε1": -13, "ε2": 6.0}, "dip_in_reflectance": {"wavelength_nm": 440, "reflectance_percent": 48}, "interband_ε2": {"0.5 eV": 54, "0.75 eV": 57, "1 eV": 38, "1.25 eV": 21, "1.5 eV": 13, "2 eV": 5.4, "3 eV": 7.2, "5 eV": 2.0}, "plasmonic_quality_−ε1/ε2_at_633_nm": 2.1, "colour_CIELAB": {"L*": 90, "a*": -3, "b*": 22, "C*": 22}, "sunlight_absorbed_by_an_opaque_piece_percent": 23, "daylight_through_a_10_nm_film_percent": 53, "absorption_of_a_small_sphere_in_water_um2_per_um3": {"400 to 700 nm": 36, "700 to 1350 nm": 3.0}, "mean_interband_ε2_from_800_to_2500_nm": 36}, "structure": {"origin_choice": 2, "cell": {"a": 9.107}, "sites": [["Sr", "8a", 0.125, 0.125, 0.125], ["Mg", "16d", 0.5, 0.5, 0.5]], "relaxed_in": "r²SCAN", "starting_structure": "a calculated one from the Open Quantum Materials Database"}, "ground_state": {"method": "r²SCAN", "program": "dft", "energy_above_hull_meV_per_atom": 0, "magnetic_order": "none"}, "notes_on_the_results": {"notes": ["With the transitions between bands, the lowest plasmon lies at 9.56 eV, where the mean ε₁ rises through zero and ε₂, with the free electrons' part, is 0.20.", "Up to 8 eV, the mean ε₂ of the transitions between bands has local peaks of 7.2 at 3.0 eV and 2.7 at 4.4 eV. It is already over 1 at 0.3 eV, the lowest energy that is looked at, so no onset is given. A clear window, in which it stays under 1 just above the plasmon, is looked for only where the plasmon lies under 5 eV.", "Between 0.5 and 5 eV, a small sphere of it in water absorbs with its most prominent peak at 3.96 eV, where its cross-section for each volume is 199 μm² per μm³ and ε is −3.3 + 2.1i. The sphere's plasmon needs ε₁ near −3.5 and a small ε₂."]}, "run_times": {"this_property": ["r²SCAN single point with independent-particle optics (6 atoms, 7×7×7 k-mesh, 96 bands, k·p interpolation between the k-points): 31 s on 4 vCPUs (AMD EPYC)."]}}